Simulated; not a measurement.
{"material": "amorphous Zn₅₄Ga₂₉Al₁₇ oxide", "nominal_atomic_percent": {"Al": 7.62, "Ga": 13.0, "O": 55.16, "Zn": 24.22}, "how_its_cells_were_made": "The learned potential PET-MAD-S 1.6 cooled 6 melts of about 97 atoms (starting temperature 3000 to 3700 K) at 66 to 230 K/ps, with its pressure corrected to DFT's, to 45% of their starting temperature, and then to 300 K in a few ps. VASP, in r²SCAN+rVV10 without spin, then relaxed each glass's atoms and volume at 0 K. Springs kept the hot anions from pairing. So fast a quench leaves more disorder than a real glass has, and the composition may really crystallise or unmix.", "cell": "Number 6 of 6. One cell's values scatter about the glass's.", "atoms_in_the_cell": {"Al": 7, "Ga": 13, "O": 54, "Zn": 24}, "structure": {"method": "A learned potential's quench, last relaxed in r²SCAN+rVV10 by our DFT code.", "cubic_cell_side_angstrom": 10.53, "positions_angstrom": {"Al": [[0.48, 9.08, 7.39], [3.05, 5.56, 0.89], [10.44, 4.8, 0.58], [0.1, 2.74, 8.8], [9.27, 7.42, 9.72], [2.54, 0.19, 5.75], [9.63, 3.95, 6.28]], "Ga": [[1.13, 5.62, 3.25], [4.1, 5.72, 6.97], [2.42, 7.74, 5.13], [7.44, 0.88, 3.62], [5.64, 6.57, 2.05], [5.13, 9.66, 7.31], [5.12, 9.2, 4.29], [6.5, 3.76, 2.75], [8.67, 6.48, 2.33], [4.83, 3.04, 0.13], [7.84, 9.47, 6.39], [0.84, 0.78, 0.69], [8.99, 9.54, 1.57]], "O": [[2.99, 10.0, 2.19], [3.98, 2.38, 1.73], [7.97, 8.18, 2.27], [4.21, 5.43, 2.23], [5.94, 6.86, 0.24], [5.59, 6.37, 7.78], [9.89, 5.94, 3.62], [0.12, 7.89, 8.72], [7.79, 2.72, 3.69], [0.95, 10.41, 4.92], [2.19, 0.28, 10.18], [1.41, 5.17, 1.47], [8.21, 6.39, 8.84], [5.36, 3.69, 4.23], [3.13, 7.27, 0.45], [6.01, 8.9, 5.84], [7.07, 5.57, 2.67], [5.61, 0.44, 3.76], [9.58, 6.39, 0.66], [9.3, 2.93, 7.68], [7.62, 1.43, 9.65], [1.81, 10.18, 7.32], [5.02, 8.04, 2.91], [3.59, 4.39, 10.26], [10.22, 1.48, 9.96], [5.41, 10.02, 0.6], [2.81, 6.13, 8.26], [6.36, 2.3, 6.54], [2.88, 1.77, 4.85], [8.56, 9.0, 10.28], [1.61, 2.57, 7.87], [3.38, 9.29, 5.0], [9.57, 10.14, 7.28], [1.85, 7.29, 3.44], [2.06, 4.24, 4.02], [9.43, 3.69, 1.48], [0.94, 7.78, 6.21], [6.46, 3.15, 1.08], [8.21, 0.62, 1.97], [0.4, 5.11, 6.44], [8.2, 4.94, 5.99], [0.23, 9.72, 1.54], [4.13, 0.61, 6.74], [8.3, 0.11, 5.0], [4.25, 8.98, 8.74], [4.46, 1.72, 9.33], [3.73, 6.46, 5.34], [6.05, 3.79, 9.07], [6.86, 9.99, 7.97], [0.46, 4.33, 9.53], [3.66, 3.95, 6.79], [10.27, 2.76, 5.1], [0.88, 1.74, 2.31], [8.49, 7.78, 6.14]], "Zn": [[6.69, 8.63, 0.45], [1.31, 10.32, 3.11], [3.1, 8.11, 2.22], [9.86, 6.68, 5.46], [6.97, 3.68, 5.4], [8.83, 0.09, 9.02], [2.48, 4.16, 8.7], [8.25, 2.29, 0.72], [3.5, 9.52, 10.53], [5.97, 0.48, 9.56], [7.41, 6.5, 7.04], [4.88, 2.78, 7.74], [1.9, 3.29, 5.85], [6.62, 5.53, 9.46], [10.0, 0.86, 5.63], [9.9, 2.8, 3.16], [3.9, 4.95, 4.11], [4.57, 0.59, 2.0], [0.94, 6.35, 7.81], [4.85, 1.83, 5.2], [2.72, 0.95, 8.48], [7.45, 2.72, 8.21], [2.55, 2.52, 2.98], [4.27, 7.16, 9.31]]}}, "density": {"method": "The volume that VASP's r²SCAN+rVV10 gave after the learned potential's quench.", "known_error": "It was 4% from the measured density (root mean square) in 45 oxide glasses and dense films.", "g_per_cm3": 5.02}, "thermal_conductivity": {"method": "Calculated by the harmonic theory of Allen and Feldman, in r²SCAN+rVV10 without spin, by our plane-wave PAW DFT code. That relaxed the cell's atoms again at its volume, to 0.003 eV/Å, and found its force constants by perturbation theory, at 500 eV and Γ. They were interpolated to 4×4×4 wavevectors, with the long-ranged forces of the Born charges. A mode's diffusivity sums its couplings to the others by the heat flux, and we gave that sum's delta function a Gaussian's standard deviation of 1.1 meV, which is four spacings of the lower half of the modes. The modes have Bose–Einstein statistics, and the structure is frozen at every temperature. Anharmonicity, the long free paths of sound waves, any electrons' heat and a film's interfaces are left out.", "known_error": "It usually reads low, and it failed its check on films. For about 55 bulk oxide glasses at room temperature, it gave a median 0.8 of the measured value, and 0.65 to 1.1 for eight in ten. About a quarter of those were measured as diffusivities, which we multiplied by our own heat capacities. For 19 oxide and nitride films the median was 0.8 too, but that range was 0.5 to 1.6, and it predicted the changes between one laboratory's films no better than assuming none. In–Zn and In–Ga–Zn oxides read 0.45 to 0.75, and no oxide of Hf or Zr could be checked. Other temperatures are nearly unchecked, and the cold values can be much lower still, as Si₃N₄'s was at 100 K.", "at_300_k_w_per_m_k": 0.771, "along_x_y_and_z_at_300_k_w_per_m_k": [0.777, 0.707, 0.829], "by_temperature_w_per_m_k": {"100 K": 0.457, "150 K": 0.587, "200 K": 0.672, "250 K": 0.73, "300 K": 0.771, "400 K": 0.822, "500 K": 0.85, "600 K": 0.867}}, "dielectric_response": {"method": "Perturbation theory in r²SCAN+rVV10 by our DFT code, on a shifted 2×2×2 mesh, with the ions' part from the harmonic modes at Γ. One soft mode can dominate that part in a cell.", "known_error": "These weren't themselves checked against measurements. In 356 oxide cells both constants were a median 2% above those of a method in VASP, whose static constant erred by about 25% against measured oxides. That one was 1.6 to 1.8 times too high for five of nine films with much La or Zr, and only 0.4 to 0.6 of the four highest measured constants, those of Nb₂O₅, SrTa₂O₆, LaLuO₃ and a bismuth borate.", "electronic_dielectric_constant": 3.63, "static_dielectric_constant": 12.5, "mean_born_charges_e": {"Al": 2.73, "Ga": 2.82, "O": -1.97, "Zn": 2.11}}, "notes_on_the_results": {"remarks": ["1 of the 6 melts showed Bragg peaks at first, and ended amorphous only when cooled again, faster."]}, "run_times": ["r²SCAN+rVV10 relaxation, perturbation theory with a field and Allen–Feldman sums in our DFT code (98 atoms): 570 s on 16 vCPUs (AMD EPYC)."]}